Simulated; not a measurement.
{"formula": "CeVSb3", "space_group": "Pbcm", "property": "relaxed structure and formation energy", "method": {"name": "r²SCAN+rVV10", "program": "dft", "known_error": "On compounds with a large volume per atom in our tests, it missed measured formation enthalpies by 0.06 eV per atom and volumes by 1.7% on average. Its competing phases and elements may have used any of our builds. Put on one zero, their energies agreed within 0.13 meV per atom in nine of ten, but about one magnetic run in fifty ended in another state."}, "notes": ["A learned potential took the relaxation's first steps, and DFT finished it. No distortion of lower symmetry was looked for, except any that an order of spins or orbitals brings, so the crystal may be unstable against one.", "The values with spin–orbit coupling rest on a further run, with no atom moved and the spins started along c. All the others leave it out.", "The hull is built from a list of measured and predicted phases of these elements, in the same method. Most of those were relaxed by a learned potential and then loosely by DFT, which in a few left the potential's cell as it was.", "In our tests the cohesive energies of 22 transition metals missed by 0.4 eV per atom on average, and a compound carries its elements' errors in proportion.", "The states at the Fermi level are averaged over about 0.1 eV.", "A label such as Sb1 counts that element's sites, in the structure's order.", "Our list of phases has no other structure of this formula, so none was compared.", "r²SCAN leaves the 4f electron of trivalent Ce at the Fermi level, which can make an insulator a metal. A partly filled 4f shell has several states in r²SCAN, and a calculation can end in one that is up to 0.1 eV per atom above the lowest.", "r²SCAN+rVV10 can give a metal moments that are too large, or that the real one lacks, and can choose the wrong order.", "The moment on Ce is the spin alone, without the orbital moment, which opposes the spin and is usually larger."], "caution": "Some of these results are doubtful; see the notes after them.", "structure": {"cell": {"a": 13.117, "b": 6.287, "c": 6.096}, "sites": [["Ce", "4d", 0.1907, 0.0012, 0.25], ["V", "4c", 0.5981, 0.25, 0], ["Sb", "4c", 0.9985, 0.25, 0], ["Sb", "4d", 0.278, 0.4894, 0.25], ["Sb", "4d", 0.4362, 0.1064, 0.25]], "relaxed_in": "r²SCAN+rVV10", "before_relaxation": {"source": "a calculated one from the Open Quantum Materials Database", "space_group": "Pbcm", "cell": {"a": 13.384, "b": 6.332, "c": 6.043}, "sites": [["Ce", "4d", 0.191, 0.002, 0.25], ["V", "4c", 0.5922, 0.25, 0], ["Sb", "4c", 0.9988, 0.25, 0], ["Sb", "4d", 0.2856, 0.4987, 0.25], ["Sb", "4d", 0.4359, 0.1025, 0.25]]}}, "values": {"formation_energy_eV_per_atom": -0.683, "energy_above_hull_meV_per_atom": 0, "cohesive_energy_eV_per_atom": 4.22, "band_gap_eV": 0.0, "states_at_fermi_level_per_eV_per_atom": 0.51, "unenhanced_sommerfeld_coefficient_mJ_per_K2_per_mol_of_atoms": 1.19, "density_g_per_cm3": 7.35, "volume_Å3_per_atom": 25.14, "magnetic_order": "ferrimagnetic", "kind_of_order_is_decided_in_this_method": false, "net_moment_μB_per_formula_unit": 0.45, "formation_energy_with_spin_orbit_eV_per_atom": -0.684, "band_gap_with_spin_orbit_eV": 0.0, "states_at_fermi_level_with_spin_orbit_per_eV_per_atom": 0.53, "dimensions_of_bonding": 3, "is_polar": false, "nearest_neighbours_Å": {"V–Sb": 2.75, "Sb–Sb": 3.05, "Ce–Sb": 3.26}, "neighbours": {"Ce": "9 Sb at 3.26 to 3.42 Å and 2 V at 3.53 Å", "V": "6 Sb (2 at 2.75 and 4 at 2.77 Å), 2 V at 3.05 Å and 2 Ce at 3.53 Å", "Sb1": "4 Sb (2 at 3.05 and 2 at 3.14 Å) and 4 Ce (2 at 3.31 and 2 at 3.33 Å)", "Sb2": "2 V at 2.77 Å (67° apart), 1 Sb at 3.18 Å and 4 Ce (2 at 3.26, 1 at 3.28 and 1 at 3.42 Å)", "Sb3": "4 V (2 at 2.75 and 2 at 2.77 Å), 1 Sb at 3.18 Å and 1 Ce at 3.29 Å"}, "lowest_mixture_of_other_formulas": [{"formula": "V3Sb4", "space_group": "C2/m", "share_of_atoms": 0.467, "formation_energy_eV_per_atom": -0.257, "structure_is_from": "Alexandria"}, {"formula": "CeSb2", "space_group": "Cmce", "share_of_atoms": 0.4, "formation_energy_eV_per_atom": -0.947, "structure_is_from": "the Materials Project"}, {"formula": "CeSb", "space_group": "Fm-3m", "share_of_atoms": 0.133, "formation_energy_eV_per_atom": -1.364, "structure_is_from": "the Materials Project"}], "energy_above_that_mixture_meV_per_atom": -3}, "measured": ["Measured: saturation moment per atom 0.36 μB."], "notes_on_the_results": {"notes": ["The formation energy is relative to fcc Ce, bcc V and rhombohedral Sb.", "The relaxed crystal is itself among the listed phases, one built by analogy with a form of SmVSb₃.", "The magnetic order is undecided, since the lowest states are too close to rank with confidence."]}, "run_times": {"relaxation_and_ground_state": ["r²SCAN+rVV10 single point (20 atoms, 18 k-points, spin-polarised): 4.4 min on 4 vCPUs (AMD EPYC).", "r²SCAN+rVV10 single point, 32 runs (spin-polarised, light settings): from 3.5 min to 18 min (both of those: 20 atoms, 100 k-points) on 16 vCPUs (AMD EPYC), summing to 3.9 h.", "r²SCAN+rVV10 single point, 5 runs (spin-polarised): from 3.0 min (40 atoms, 50 k-points, light settings) to 22 min (20 atoms, 180 k-points) on 32 vCPUs (AMD EPYC), summing to 67 min.", "r²SCAN+rVV10 relaxation, 4 runs (20 atoms, spin-polarised): from 12 min (72 k-points, 7 steps) to 39 min (72 k-points, 6 steps) on 16 vCPUs (AMD EPYC), summing to 1.7 h.", "r²SCAN+rVV10 relaxation, 2 runs (20 atoms, spin-polarised, 6 steps): 40 min (72 k-points) and 52 min (180 k-points) on 32 vCPUs (AMD EPYC).", "r²SCAN+rVV10 single point, 21 runs: from 11 s (20 atoms, 100 k-points, light settings) to 6.5 min (20 atoms, 180 k-points, spin-polarised) on 16 vCPUs, summing to 44 min.", "r²SCAN+rVV10 single point, with its SCF unconverged, 3 runs (spin-polarised): from 11 min (40 atoms, 50 k-points, light settings) to 23 min (20 atoms, 180 k-points) on 16 vCPUs (AMD EPYC), summing to 52 min.", "r²SCAN+rVV10 relaxation, 11 runs (spin-polarised): from 2.5 min (40 atoms, 40 k-points, 7 steps) to 10 min (20 atoms, 180 k-points, 7 steps) on 16 vCPUs (AMD EPYC), summing to 54 min.", "r²SCAN+rVV10 relaxation, with its SCF unconverged, 2 runs (20 atoms, spin-polarised): 12 min (72 k-points) and 18 min (180 k-points) on 16 vCPUs (AMD EPYC).", "r²SCAN+rVV10 single point with band energies (20 atoms, 180 k-points, bands at 250 k-points, spin-polarised): 7.7 min on 16 vCPUs (AMD EPYC).", "r²SCAN+rVV10 single point with density of states (20 atoms, 50 k-points, 400-point k-mesh for the density of states, spin-polarised): 2.7 min on 16 vCPUs (AMD EPYC).", "r²SCAN+rVV10+SOC single point with density of states (20 atoms, 50 k-points, 400-point k-mesh for the density of states): 14 min on 16 vCPUs (AMD EPYC).", "Together these used 229 vCPU-hours."]}}